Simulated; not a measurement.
{"fragment": "CH2CCHCCH", "formula": "C5H4", "face": "RuAl(100)", "about": "Part of a network of reactions for the thermal atomic layer deposition of RuAl on itself. The slab was cut from the crystal at rev-vdW-DF2's lattice (a = 2.993 Å), and is 8.8 Å thick, with its lowest 57% of atoms held and Al outermost. In rev-vdW-DF2 it had the lowest surface energy of 8 endings of 5 low-index faces that aren't polar, each in its smallest cell, at chemical potentials midway between those of the film's equilibria with its two neighbouring solids. In rev-vdW-DF2's tests of this slab with Cl, CO and an adatom, a finer k-mesh than the energies' moved an energy of adsorption by up to 0.02 eV (0.9%), a wider cell (where the site was the same) by 0.02 eV (0.9%), and more held layers by 0.02 eV (1.2%), where the percentages are of those energies' mean size.", "method": "Plane-wave PAW DFT. rev-vdW-DF2 made the structures and vibrations, from starts that learned potentials proposed, and r²SCAN+rVV10, optB88-vdW and RPBE are single points on those structures. optB88-vdW is close kin to rev-vdW-DF2, so their agreement shows little, and RPBE has no dispersion, so it binds large fragments too weakly. A star marks what is adsorbed. Each fragment is alone in its cell on a clean face, where a film that grows is crowded and rough. Energies are electronic, with no zero-point energy unless they say so. The slab is Al48Ru36, with its lowest 48 atoms held, in a cell of 1.07 nm² by 25 Å, with a dipole correction. Its k-mesh is 2×2 shifted for structures and 3×3 for energies, which are extrapolated from a Gaussian smearing of 0.2 eV. Each energy had a search for lower electronic states. rev-vdW-DF2's also tested for a magnet, and the other methods have spin only where it found one. Free molecules and solids were relaxed in rev-vdW-DF2 too, in cells and meshes of their own, and each method has one cutoff for them and the slab. Atoms count as bonded within 1.22 times the sum of their covalent radii plus 0.1 Å, and hollows of different stacking aren't told apart. Wavenumbers are with the slab held still, so by the reduced mass the stretch of a bond to one of its atoms is too low, by up to about half where that atom is much the lighter.", "search": "The learned potential PET-MAD relaxed 112 starts, which were made by docking it at random sites. It then tried 96 changes to the lowest. Another learned potential relaxed 144 more starts. DFT relaxed 2 of the proposed structures.", "known_errors": ["Against 9 binding energies of H, O and small molecules on Ru, Rh and Ir, derived from measurements, the mean absolute error was 0.33 eV (29% of the mean size) in rev-vdW-DF2, 0.49 (43%) in r²SCAN+rVV10, 0.33 (29%) in optB88-vdW and 0.29 (25%) in RPBE. In rev-vdW-DF2, all of them were too strong. RPBE's error is mostly that of NH₃ and two alkanes, which it binds too weakly or not at all. In rev-vdW-DF2, 7 differences between them of over 0.2 eV (0.61 on average) were 25% off, and 100% had the right sign. So rev-vdW-DF2 missed our pass mark (0.2 eV and 25%, with differences under 50% off and 85% right in sign). Trends between faces are barely tested. No measured case had a halogen, a precursor or a large ligand, or was on Mo or a compound.", "A random 75 early fragments were searched again, about three times as hard and from another seed. In rev-vdW-DF2 that found a state over 0.1 eV lower (3% of a mean formation energy) in 6 of them, by at most 0.8 eV. The larger ones among them had had about 50 to 65 starts on PET-MAD, where later ones have 112."], "first_starts_that_became_something_else_on_PET-MAD": {"[CH][C]12[CH][C]1[CH2]2*": 2, "CH2CCCCH* + H*": 1}, "adsorption_energy_eV": {"reaction": "CH2CCHCCH(g) → CH2CCHCCH*", "rev-vdW-DF2": -3.07, "r²SCAN+rVV10": -3.26, "optB88-vdW": -2.9, "RPBE": -1.78, "range": "1.48 eV, 54% of their mean size (0.36 eV without RPBE)", "signs": "agree"}, "formation_energy_eV": {"reaction": "5 CH4(g) → CH2CCHCCH* + 8 H2(g)", "rev-vdW-DF2": 6.3, "r²SCAN+rVV10": 7.08, "optB88-vdW": 6.34, "RPBE": 7.87, "range": "1.57 eV, 23% of their mean size (0.78 eV without RPBE)", "signs": "agree"}, "desorption": {"about": "Whole, by detailed balance with an ideal gas, assuming that every collision sticks with no barrier, on 15 sites a nm². It may react sooner. The adsorbate's atoms vibrate harmonically on a rigid slab, with imaginary modes and those under 50 cm⁻¹ raised to that, which understates the entropy of what is loosely bound.", "°C": [200, 300, 400], "rev-vdW-DF2_zero_point_change_on_adsorbing_eV": 0.04, "free_energy_of_adsorption_at_10_Pa_eV": {"rev-vdW-DF2": [-1.53, -1.2, -0.88], "r²SCAN+rVV10": [-1.72, -1.4, -1.07], "optB88-vdW": [-1.36, -1.03, -0.71], "RPBE": [-0.24, 0.09, 0.41]}, "log10_rate_constant_per_s": {"rev-vdW-DF2": [-12.3, -6.6, -2.7], "r²SCAN+rVV10": [-14.3, -8.3, -4.1], "optB88-vdW": [-10.5, -5.1, -1.4], "RPBE": [1.5, 4.7, 7.0], "range": [15.8, 13.0, 11.1], "range_without_RPBE": [3.8, 3.2, 2.7]}}, "in_rev-vdW-DF2": {"bonded": "C to 2 Al (×2); C to 4 Al and 1 Ru; C to 3 Al and 1 Ru; C to 1 Al", "bonds_to_the_slab_Å": {"C1–Al(s)": [2.06, 2.09], "C3–Ru(s)": [2.16], "C3–Al(s)": [2.27, 2.28, 2.4, 2.44], "C4–Al(s)": [2.27, 2.39], "C6–Ru(s)": [2.15], "C6–Al(s)": [2.27, 2.39, 2.44], "C7–Al(s)": [2.11]}, "own_bonds_Å": {"C1–H2": 1.1, "C1–C3": 1.43, "C3–C4": 1.46, "C4–H5": 1.1, "C4–C6": 1.45, "C6–C7": 1.46, "C7–H8": 1.1, "C7–H9": 1.1}, "bader_charge_e": -3.25, "bader_charges_e": {"C1": -1.04, "H2": -0.01, "C3": -0.69, "C4": -0.39, "H5": 0.03, "C6": -0.6, "C7": -0.53, "H8": -0.03, "H9": 0.0}, "work_function_eV": {"clean": 3.36, "with_it": 3.53}, "d_band_centre_of_the_bonded_atoms_when_clean_eV": -1.24, "largest_move_of_a_slab_atom_Å": 0.21, "wavenumbers_cm-1": "162 199 227 294 323 357 452 480 518 532 550 559 785 824 862 962 1017 1062 1122 1162 1204 1292 1402 2896 2932 2980 2991", "structure_Å": "C1 0.00 0.00 1.60; H2 0.03 0.01 2.70; C3 -1.04 0.74 0.95; C4 -2.03 1.53 1.67; H5 -1.95 1.57 2.77; C6 -3.11 2.25 1.04; C7 -3.82 3.22 1.88; H8 -4.92 3.21 1.87; H9 -3.43 3.35 2.91; Al(s) 1.22 0.89 0.16; Al(s) -0.32 -1.45 0.17; Ru(s) -0.92 0.64 -1.20; Al(s) -1.16 2.82 0.02; Al(s) -3.02 0.08 0.06; Ru(s) -3.34 2.27 -1.10; Al(s) -3.75 4.44 0.17"}, "run_times": ["a search for a fragment's poses with the learned potential PET-MAD (93 atoms): 607 s on 16 vCPUs (AMD EPYC).", "relaxations with a learned potential, and not DFT (93 atoms): 28 s on one shared H100.", "rev-vdW-DF2 relaxation of a slab, 3 runs (84 to 93 atoms): 28 to 107 s each on 16 vCPUs (AMD EPYC).", "rev-vdW-DF2 single point on a slab, with a search for lower electronic states, 3 runs (84 to 93 atoms): 19 to 311 s each on 16 vCPUs (AMD EPYC, Intel Xeon).", "r²SCAN+rVV10 single point on a slab, with a search for lower electronic states, 2 runs (84 to 93 atoms): 89 to 123 s each on 16 vCPUs (AMD EPYC).", "optB88-vdW single point on a slab, with a search for lower electronic states, 2 runs (84 to 93 atoms): 42 to 61 s each on 16 vCPUs (AMD EPYC).", "RPBE single point on a slab, with a search for lower electronic states, 2 runs (84 to 93 atoms): 21 to 49 s each on 16 vCPUs (AMD EPYC).", "rev-vdW-DF2 force constants of an adsorbate by finite differences in the DFT code, 2 runs (93 atoms): 530 to 639 s each on 16 vCPUs (AMD EPYC)."]}